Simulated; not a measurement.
{"formula": "Au2PbBi", "space_group": "Amm2", "property": "optical response and colour of a metal", "method": {"name": "r²SCAN", "program": "dft", "known_error": "In our tests on 21 metals, its reflectance near 633 nm missed the measured one by 4 percentage points in the median, but by 19 to 28 in copper, TiN and AuAl₂, and in an earlier test by 38 in VN."}, "notes": ["The spectrum is that of independent particles, without local fields or spin–orbit coupling. The free electrons' damping isn't calculated, but taken as 0.1 eV. The transitions between bands are smeared by 0.1 eV, and their lifetimes, which would smooth peaks and dips, are left out.", "A reflectance is a flat surface's at normal incidence, and the colour is that of its mirror reflection in daylight. They and ε are means over polarisations. The film is free-standing and has that mean ε, and the sunlight is AM1.5G. The sphere is far smaller than the wavelength, and a value for a range is a mean over photon energy.", "r²SCAN puts the filled d bands of Au too high, so any transitions from them begin too low, in a true metal by some tenths of an eV.", "The lowest plasmon is taken as the first energy at which ε₁ rises through zero with an ε₂ under 2, or under 5 if that zero is sharp. The strongest peak of energy loss can lie far higher. Over 8 eV ε₁ often grazes zero, so the plasmon can be many eV wide, and another zero could have counted. Its energy hasn't been tested against measurement."], "structure": {"cell": {"a": 4.219, "b": 4.167, "c": 11.066}, "sites": [["Au", "2a", 0, 0, 0], ["Au", "2b", 0.5, 0, 0.1809], ["Pb", "2a", 0, 0, 0.735], ["Bi", "2b", 0.5, 0, 0.4455]], "relaxed_in": "r²SCAN", "starting_structure": "a calculated one, made by putting other elements into a structure from the Materials Project or the Crystallography Open Database and relaxing it with the learned potential PET-OMat"}, "values": {"unscreened_plasma_energy_of_free_electrons_eV": 7.21, "least_unscreened_plasma_energy_over_polarisations_eV": 6.41, "polarisation_of_plasmon_and_onset": "along b", "lowest_plasmon_eV": 10.46, "interband_onset_eV": null, "reflectance_percent": {"450 nm": 64, "550 nm": 67, "633 nm": 72, "650 nm": 73}, "permittivity_at_633_nm": {"ε1": -16, "ε2": 19}, "interband_ε2": {"0.5 eV": 63, "0.75 eV": 58, "1 eV": 47, "1.25 eV": 32, "1.5 eV": 30, "2 eV": 18, "3 eV": 13, "5 eV": 4.8}, "plasmonic_quality_−ε1/ε2_at_633_nm": 0.85, "colour_CIELAB": {"L*": 86, "a*": 1, "b*": 3, "C*": 3}, "sunlight_absorbed_by_an_opaque_piece_percent": 26, "daylight_through_a_10_nm_film_percent": 21, "width_of_hyperbolic_range_eV": 0.0, "absorption_of_a_small_sphere_in_water_um2_per_um3": {"400 to 700 nm": 13, "700 to 1350 nm": 2.9}, "mean_interband_ε2_from_800_to_2500_nm": 45}, "ground_state": {"method": "r²SCAN", "program": "dft", "energy_above_hull_meV_per_atom": 19, "magnetic_order": "none"}, "notes_on_the_results": {"notes": ["The free electrons' plasma energy is 7.21 eV (7.2 along a, 8.0 along b and 6.4 along c). The plasmon is given for light polarised along b, where the crystal conducts best. With the transitions between bands, the lowest plasmon lies at 10.46 eV, where that polarisation's ε₁ rises through zero and ε₂, with the free electrons' part, is 1.2.", "Up to 8 eV, the mean ε₂ of the transitions between bands has a local peak of 63 at 0.5 eV. For light polarised along b, the ε₂ of the transitions between bands is already over 1 at 0.3 eV, the lowest energy that is looked at, so no onset is given. A clear window, in which it stays under 1 just above the plasmon, is looked for only where the plasmon lies under 5 eV.", "At 633 nm, depending on the polarisation, it reflects 67% along a, 74% along b and 75% along c, a contrast of 8 points.", "The absorption of a small sphere of it in water has no strong, clear peak between 0.5 and 5 eV, but rises to 103 μm² per μm³ by 5 eV. The sphere's plasmon needs ε₁ near −3.5 and a small ε₂.", "The remaining notes are on the crystal's structure and ground state.", "The crystal lies 19 meV per atom above another structure of this formula, one from OQMD in space group P-6m2."]}, "run_times": {"this_property": ["r²SCAN single point with independent-particle optics (4 atoms, 672 k-points, 336-point k-mesh for the optics, 64 bands, k·p interpolation between the k-points): 30 s on 4 vCPUs (AMD EPYC)."]}}